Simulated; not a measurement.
{"formula": "Ca2ScRh4Sb3", "space_group": "P-4m2", "property": "orbital make-up of the electronic states", "method": {"name": "r²SCAN, with Löwdin's projections of the states", "program": "our DFT code", "known_error": "In our tests on 61 crystals, our DFT code and VASP agreed within 0.05 eV on a centre and 1 point on a share nine times in ten, but another choice of orbitals often changes a share by 10 to 60% of itself, and typically moves a centre by 0.1 eV, or by 0.3 for an early metal's d and 0.7 for a metal's p."}, "notes": ["Our DFT code projects the states on free atoms' orbitals, made orthogonal by Löwdin's method, and our own script averages over energy, so counts and shares are approximate.", "A shell's centre is the mean energy of the middle 80% of its filled states, over all its element's atoms, and its marks are the means around their 10% and 90% points. Its count includes its share of the bonds, so a formally empty shell has one too.", "Energies are from the Fermi level, and states are counted down to −12 eV, or −17 for Sc 3d, Sb 5s and Sb 5p. A shell may have gaps between its marks, so its centre is a mean and needn't be a level. Weight in a distant band can pull a mark far out, and the centre too.", "Densities of states are of both spins, and are converged to about 5%, except beside narrow peaks and in dips. Those at the Fermi level are averaged over about 0.1 eV, so beside a steep edge they take in its tail.", "The rest of the states lies in shells that aren't named, such as most elements' outer s, or in no orbital, as between the atoms. Most metals' empty p shells aren't projected on, so their neighbours' counts and shares take in part of that weight.", "The empty d shell of Ca is projected on for the shares, and not for the counts.", "The d shells of Ca and Sc are wide enough to take in part of the neighbours' states, so their weight in the filled states and at the Fermi level can be too high.", "These states are calculated without spin–orbit coupling, which would split Sb 5p."], "structure": {"cell": {"a": 4.298, "c": 11.28}, "sites": [["Ca", "2g", 0, 0.5, 0.2585], ["Sc", "1a", 0, 0, 0], ["Rh", "1c", 0.5, 0.5, 0.5], ["Rh", "1d", 0, 0, 0.5], ["Rh", "2g", 0, 0.5, 0.8598], ["Sb", "1b", 0.5, 0.5, 0], ["Sb", "2g", 0, 0.5, 0.6327]], "relaxed_in": "r²SCAN", "starting_structure": "a calculated one from the Alexandria database"}, "values": {"filled_shells": {"Sc 3d": {"electrons_per_atom": 1.8, "centre_eV": -2.34, "lower_mark_eV": -5.3, "upper_mark_eV": -0.3}, "Rh 4d": {"electrons_per_atom": 8.6, "centre_eV": -2.58, "lower_mark_eV": -4.5, "upper_mark_eV": -1.2}, "Sb 5s": {"electrons_per_atom": 1.6, "centre_eV": -10.33, "lower_mark_eV": -10.9, "upper_mark_eV": -6.5}, "Sb 5p": {"electrons_per_atom": 3.7, "centre_eV": -3.82, "lower_mark_eV": -5.3, "upper_mark_eV": -0.8}}, "states_at_the_fermi_level_per_eV_per_atom": 0.54, "mean_states_per_eV_per_atom_in_ranges_from_the_fermi_level": {"−1.5 to 0 eV": 0.53, "−0.3 to 0 eV": 0.68, "0 to 0.3 eV": 0.51, "0 to 1.5 eV": 0.51}, "shares_at_the_fermi_level_percent": {"Rh 4d": 38, "Sb 5p": 24, "Ca 3d": 12, "Sc 3d": 11, "Sb 5s": 2, "the rest": 13}, "states_at_the_fermi_level_per_eV_per_atom_of_its_element": {"Ca 3d": 0.33, "Sc 3d": 0.6, "Rh 4d": 0.51, "Sb 5s": 0.028, "Sb 5p": 0.43}}, "ground_state": {"method": "r²SCAN", "program": "our DFT code", "energy_above_hull_meV_per_atom": 50, "magnetic_order": "none"}, "notes_on_the_results": {"notes": ["Within 1.5 eV of the Fermi level the density of states, per eV and atom and averaged over about 0.1 eV, is highest (0.86) at the lower end of that range. Within 1.5 eV of the Fermi level it is lowest (0.37) at +0.95 eV."]}, "run_times": {"this_property": ["Our DFT code, r²SCAN single point with density of states, 2 runs (10 atoms, 256 k-points, 1,350-point k-mesh for the density of states): 25 to 32 s each on 16 vCPUs (AMD EPYC).", "Of these, the runs added for the analysis of the shells (methods run: r²SCAN) used 6.7 vCPU-minutes.", "Of these, the runs added for the analysis of the Fermi level (methods run: r²SCAN) used 8.5 vCPU-minutes.", "A calculation may also rest on runs that weren't added for it."]}}